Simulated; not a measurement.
{"formula": "SrSO4", "space_group": "Cmcm", "property": "orbital make-up of the electronic states", "method": {"name": "r²SCAN, with Löwdin's projections of the states", "program": "our DFT code", "known_error": "In our tests on 61 crystals, our DFT code and VASP agreed within 0.05 eV on a centre and 1 point on a share nine times in ten, but another choice of orbitals often changes a share by 10 to 60% of itself, and typically moves a centre by 0.1 eV, or by 0.3 for an early metal's d and 0.7 for a metal's p."}, "notes": ["Our DFT code projects the states on free atoms' orbitals, made orthogonal by Löwdin's method, and our own script averages over energy, so counts and shares are approximate.", "A shell's centre is the mean energy of the middle 80% of its filled states, over all its element's atoms, and its marks are the means around their 10% and 90% points. Its count includes its share of the bonds, so a formally empty shell has one too.", "What a shell has below the lowest energy that is counted, as in the 2s bands of N, O and F, is left out, so its count can be short.", "Energies are from the valence-band top, and states are counted down to −12 eV. A shell may have gaps between its marks, so its centre is a mean and needn't be a level. Weight in a distant band can pull a mark far out, and the centre too.", "The shares of the highest filled and the lowest empty state are means over any states that are degenerate with them. Those within 0.3 eV can differ, since a flatter band nearby can outweigh that state.", "The empty d shell of Sr is projected on for the shares, and not for the counts.", "The d shell of Sr is wide enough to take in part of the neighbours' states, so its weight in the filled states can be too high.", "The remaining notes are on the crystal's structure and ground state.", "The gap in r²SCAN is typically 20 to 30% too narrow, by our tests."], "caution": "Some of these results are doubtful; see the notes after them.", "structure": {"cell": {"a": 7.275, "b": 6.503, "c": 7.376}, "sites": [["Sr", "4c", 0, 0.1598, 0.25], ["S", "4c", 0, 0.6606, 0.25], ["O", "8f", 0, 0.2037, 0.5887], ["O", "8g", 0.1643, 0.5262, 0.25]], "relaxed_in": "r²SCAN", "starting_structure": "a calculated one from the Alexandria database"}, "values": {"filled_shells": {"S 3p": {"electrons_per_atom": 1.2, "centre_eV": -5.9, "lower_mark_eV": -6.2, "upper_mark_eV": -4.3}, "O 2p": {"electrons_per_atom": 4.9, "centre_eV": -2.59, "lower_mark_eV": -6.3, "upper_mark_eV": -0.3}}, "shares_within_0.3_eV_of_the_valence_band_top_percent": {"O 2p": 99, "Sr 4d": 1, "the rest": 1}, "shares_within_0.3_eV_of_the_conduction_band_bottom_percent": {"O 2p": 3, "Sr 4d": 2, "the rest": 95}, "shares_of_the_highest_filled_state_percent": {"O 2p": 99, "the rest": 1}, "shares_of_the_lowest_empty_state_percent": {"O 2p": 2, "Sr 4d": 1, "the rest": 97}}, "ground_state": {"method": "r²SCAN", "program": "our DFT code", "energy_above_hull_meV_per_atom": 9, "magnetic_order": "none"}, "notes_on_the_results": {"notes": ["The rest of the states lies in shells that aren't named, such as most elements' outer s, or in no orbital, as between the atoms. At the conduction-band bottom it is so large that the named shells are a poor description. Most metals' empty p shells aren't projected on, so their neighbours' counts and shares take in part of that weight.", "The remaining notes are on the crystal's structure and ground state.", "The crystal lies 9 meV per atom above another structure of this formula, one built by analogy with a form of SrSeO₄, in space group P2_1/c.", "Another structure of this formula, a measured one (COD 9004483) in space group Pnma, lies 7 meV per atom below the crystal."]}, "run_times": {"this_property": ["Our DFT code, r²SCAN single point with density of states, 2 runs (12 atoms, 100 k-points, 1,152-point k-mesh for the density of states): 12 s each on 16 vCPUs (AMD EPYC).", "Of these, the runs added for the analysis of the shells (methods run: r²SCAN) used 3.2 vCPU-minutes.", "Of these, the runs added for the analysis of the band edges (methods run: r²SCAN) used 3.2 vCPU-minutes.", "A calculation may also rest on runs that weren't added for it."]}}